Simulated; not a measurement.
{"material": "amorphous Sr₀.₈Hf₀.₂O₁.₂ on InGaP₂", "family": "amorphous insulators on silicon, germanium and other cubic channels", "design": {"channel": "InGaP2", "host": "Sr", "guest": "Hf", "share": 0.2, "nitrogen": 0}, "what": "one periodic stack of amorphous Sr₀.₈Hf₀.₂O₁.₂ and InGaP₂(001), with two interfaces", "formula": "Ga24Hf12In24Sr48O84P40", "method": "A stack is periodic, with two abrupt interfaces on InGaP₂(001), and has no native oxide, interlayer, hydrogen or fixed charge. Both of the channel's faces end in Ga and In. The insulator has just enough extra anions to take the electrons of the faces' cut bonds. The channel is an unstrained, ordered cell of eight atoms, and not a random alloy. The insulator was melted and quenched between the faces by the learned potential PET-MAD, with every mass set to 25 u, under restraints that keep the channel whole, its back bonds free of anions, the anions apart and the film unpolarised. Then r²SCAN relaxed it for up to about eight steps at one k-point, with the channel's inner planes held, and lined up the two sides by the potentials at their atoms. The insulator's edges are medians over 6 cells of the glass alone, which PET-MAD quenched and r²SCAN relaxed. They are from PBE0 with 1/ε∞ of exact exchange, in one snapshot of PET-MAD's zero-point and 300 K vibrations. The channel's edges are HSE06's at r²SCAN's lattice, with the valence edge raised as spin–orbit coupling raises r²SCAN's. The code is our DFT code, but for the channel's lattice and spin–orbit shift and the glass's ε∞, which are VASP's.", "check_against_measurements": {"summary": "This method failed its check, against internal photoemission from one group on 12 channels and photoemission from seven groups on silicon. Between channels, a change in the insulator's conduction edge over the channel's valence edge was 0.68 eV off (root mean square), where 0.5 was allowed and predicting no change gives 0.70. A change of insulator was 0.69 eV off for electrons, against 0.64, and 0.87 for holes, against 0.92. Without silica, both were about twice as far off as predicting no change. Against internal photoemission, the conduction edges of insulators other than silica lay 0.5 eV too low on silicon, on average, and 0.5 eV too high on germanium. Barriers for holes were 0.7 eV too high on average, and Al₂O₃'s and HfO₂'s on silicon 0.9 to 2.3 eV too high. Nine of the alloy channels weren't compared, SiGe among them. The channel's gap, which the barrier for electrons subtracts, is unchecked, as are the density, the permittivity and the bonds.", "properties": {}}, "caveats": ["The potential feels no long-range field, and it sets where the ions near the interface end up, and so the interface's dipole. Melting eight pairs again in r²SCAN moved their mean barriers by up to 0.7 eV, and the standard errors leave that out.", "A stack has a gap if r²SCAN gives it over 0.3 eV at its one k-point. The others are averaged in, and the mean is unsound if they are the majority.", "By our own rule, a cell is partly crystallised if its cations' strongest Bragg peak is over half a perfect crystal's. Glassy ones have 0.15 to 0.4 of it, and some lie between.", "The hybrid's gaps of these glasses can miss those of real films by about 2 eV either way. Silica's is 9.9 eV against a measured 8.9 (Afanas'ev and Stesmans, 2000)."], "this_stack": {"electron_barrier_ev": 1.422, "hole_barrier_ev": 1.655, "r2scan_gap_at_one_k_point_ev": 2.059}, "mean_of_all_stacks": {"electron_barrier_ev": 1.341, "hole_barrier_ev": 1.735, "percent_with_a_gap": 100.0}, "partly_crystallised": false, "strongest_bragg_peak_of_the_cations": 0.194, "mean_atom_of_the_channel_faces": {"bonds_to_insulator_anions": 2.188, "bonds_to_insulator_cations": 0.0, "bonds_along_the_face": 0.0, "share_with_under_four_bonds": 0.0}, "largest_force_left_ev_angstrom": 0.065, "quench_ps": 13.8, "structure_from_learned_potential": {"lattice_angstrom": [[11.355, 0.0, 0.0], [0.0, 11.355, 0.0], [0.0, 0.0, 37.384]], "sites_fractional": [["Ga", 0.0093, 0.0034, 0.3715], ["In", 0.222, 0.228, 0.3837], ["Ga", 0.9822, 0.4709, 0.3825], ["In", 0.2947, 0.793, 0.3816], ["Ga", 0.5054, 0.0139, 0.3732], ["In", 0.74, 0.2582, 0.3905], ["Ga", 0.53, 0.5181, 0.3769], ["In", 0.7661, 0.7533, 0.3804], ["P", 0.1113, 0.3681, 0.3433], ["P", 0.3794, 0.1392, 0.3418], ["P", 0.1306, 0.8714, 0.3404], ["P", 0.387, 0.6291, 0.3442], ["P", 0.6237, 0.3724, 0.3426], ["P", 0.8804, 0.1391, 0.3444], ["P", 0.6221, 0.8748, 0.3417], ["P", 0.8972, 0.6238, 0.3438], ["Ga", 0.9974, 0.2502, 0.3038], ["In", 0.2553, 0.0059, 0.3026], ["Ga", 0.0053, 0.7497, 0.3039], ["In", 0.2485, 0.5004, 0.3055], ["Ga", 0.5027, 0.2554, 0.3039], ["In", 0.7547, 0.0062, 0.3047], ["Ga", 0.504, 0.7516, 0.304], ["In", 0.7554, 0.5032, 0.3047], ["P", 0.1144, 0.125, 0.2658], ["P", 0.3856, 0.375, 0.2658], ["P", 0.1144, 0.625, 0.2658], ["P", 0.3856, 0.875, 0.2658], ["P", 0.6144, 0.125, 0.2658], ["P", 0.8856, 0.375, 0.2658], ["P", 0.6144, 0.625, 0.2658], ["P", 0.8856, 0.875, 0.2658], ["Ga", 0.0, 0.0, 0.2278], ["In", 0.25, 0.25, 0.2278], ["Ga", 0.0, 0.5, 0.2278], ["In", 0.25, 0.75, 0.2278], ["Ga", 0.5, 0.0, 0.2278], ["In", 0.75, 0.25, 0.2278], ["Ga", 0.5, 0.5, 0.2278], ["In", 0.75, 0.75, 0.2278], ["P", 0.1144, 0.375, 0.1898], ["P", 0.3856, 0.125, 0.1898], ["P", 0.1144, 0.875, 0.1898], ["P", 0.3856, 0.625, 0.1898], ["P", 0.6144, 0.375, 0.1898], ["P", 0.8856, 0.125, 0.1898], ["P", 0.6144, 0.875, 0.1898], ["P", 0.8856, 0.625, 0.1898], ["Ga", 0.0, 0.25, 0.1519], ["In", 0.25, 0.0, 0.1519], ["Ga", 0.0, 0.75, 0.1519], ["In", 0.25, 0.5, 0.1519], ["Ga", 0.5, 0.25, 0.1519], ["In", 0.75, 0.0, 0.1519], ["Ga", 0.5, 0.75, 0.1519], ["In", 0.75, 0.5, 0.1519], ["P", 0.1144, 0.125, 0.1139], ["P", 0.3856, 0.375, 0.1139], ["P", 0.1144, 0.625, 0.1139], ["P", 0.3856, 0.875, 0.1139], ["P", 0.6144, 0.125, 0.1139], ["P", 0.8856, 0.375, 0.1139], ["P", 0.6144, 0.625, 0.1139], ["P", 0.8856, 0.875, 0.1139], ["Ga", 0.9956, 0.997, 0.0756], ["In", 0.2527, 0.2459, 0.0752], ["Ga", 0.9964, 0.5001, 0.0743], ["In", 0.2521, 0.7465, 0.0767], ["Ga", 0.4995, 0.9996, 0.0767], ["In", 0.7507, 0.2521, 0.076], ["Ga", 0.5005, 0.5009, 0.0777], ["In", 0.7616, 0.7424, 0.0735], ["P", 0.1191, 0.3736, 0.0369], ["P", 0.3855, 0.1167, 0.0355], ["P", 0.1075, 0.8587, 0.0389], ["P", 0.3913, 0.625, 0.0393], ["P", 0.6085, 0.3762, 0.0401], ["P", 0.882, 0.1233, 0.0359], ["P", 0.6179, 0.8798, 0.0395], ["P", 0.8958, 0.6192, 0.032], ["Ga", 0.0218, 0.2314, 0.0014], ["In", 0.242, 0.9843, 0.0025], ["Ga", 0.096, 0.741, 0.9841], ["In", 0.2727, 0.4874, 0.0015], ["Ga", 0.4884, 0.2622, 0.001], ["In", 0.7045, 0.0402, 0.0016], ["Ga", 0.5115, 0.7468, 0.0028], ["In", 0.7261, 0.5139, 0.0022], ["O", 0.4005, 0.3777, 0.9775], ["O", 0.3689, 0.7914, 0.546], ["Sr", 0.4223, 0.563, 0.5186], ["O", 0.9767, 0.8882, 0.6522], ["O", 0.6527, 0.8896, 0.5875], ["O", 0.8666, 0.1148, 0.5548], ["Sr", 0.4215, 0.0228, 0.6884], ["Hf", 0.4602, 0.3007, 0.554], ["Sr", 0.6837, 0.8609, 0.7712], ["O", 0.4352, 0.8356, 0.9688], ["O", 0.5548, 0.8642, 0.6746], ["O", 0.6652, 0.7757, 0.883], ["O", 0.167, 0.9717, 0.5075], ["Sr", 0.6817, 0.5297, 0.4482], ["Sr", 0.2296, 0.928, 0.8468], ["O", 0.2423, 0.314, 0.8808], ["Sr", 0.3363, 0.0304, 0.5427], ["Sr", 0.5042, 0.0141, 0.9332], ["O", 0.8397, 0.961, 0.8171], ["Hf", 0.3224, 0.7725, 0.9279], ["O", 0.1688, 0.6021, 0.9701], ["O", 0.0245, 0.814, 0.8418], ["Hf", 0.9932, 0.8892, 0.7879], ["O", 0.336, 0.1452, 0.832], ["O", 0.8921, 0.8836, 0.8956], ["Sr", 0.2034, 0.0709, 0.7538], ["O", 0.6306, 0.1921, 0.7999], ["O", 0.1401, 0.2661, 0.7601], ["Sr", 0.5879, 0.2407, 0.7369], ["O", 0.9158, 0.0338, 0.4827], ["Sr", 0.2609, 0.4459, 0.7667], ["O", 0.3451, 0.134, 0.4809], ["O", 0.6048, 0.6941, 0.7316], ["Sr", 0.9765, 0.9748, 0.9514], ["Sr", 0.6924, 0.9801, 0.8647], ["O", 0.7172, 0.0357, 0.733], ["Hf", 0.4725, 0.7167, 0.6935], ["O", 0.001, 0.682, 0.4879], ["Hf", 0.9578, 0.0125, 0.8616], ["O", 0.1174, 0.1086, 0.9847], ["Sr", 0.9726, 0.2027, 0.4457], ["O", 0.4272, 0.0967, 0.7573], ["Sr", 0.2436, 0.9905, 0.448], ["O", 0.5806, 0.6589, 0.4884], ["Sr", 0.5578, 0.4323, 0.6285], ["O", 0.9843, 0.0025, 0.747], ["Sr", 0.7549, 0.9176, 0.6831], ["O", 0.0715, 0.5321, 0.4187], ["O", 0.6042, 0.1064, 0.3997], ["Sr", 0.0016, 0.0627, 0.6847], ["Sr", 0.1541, 0.7727, 0.5231], ["O", 0.2354, 0.4756, 0.4907], ["O", 0.3766, 0.6226, 0.7337], ["O", 0.7411, 0.2246, 0.4471], ["O", 0.5527, 0.1539, 0.5483], ["O", 0.3201, 0.8101, 0.6846], ["Sr", 0.7716, 0.5415, 0.7507], ["O", 0.4924, 0.6222, 0.6515], ["Sr", 0.8614, 0.9357, 0.5985], ["Hf", 0.5049, 0.6017, 0.7728], ["Sr", 0.8457, 0.8191, 0.4973], ["O", 0.1939, 0.7253, 0.8913], ["Hf", 0.0199, 0.0458, 0.5312], ["O", 0.1898, 0.8607, 0.9608], ["O", 0.7558, 0.3488, 0.6273], ["O", 0.6262, 0.6755, 0.8042], ["Hf", 0.4034, 0.2334, 0.8793], ["O", 0.264, 0.2995, 0.4329], ["Sr", 0.6475, 0.3854, 0.8271], ["Sr", 0.749, 0.7726, 0.9387], ["Sr", 0.7986, 0.6902, 0.8403], ["O", 0.376, 0.0015, 0.6153], ["Sr", 0.0181, 0.582, 0.8044], ["Hf", 0.2616, 0.2875, 0.4935], ["Sr", 0.4908, 0.7451, 0.853], ["O", 0.2895, 0.2527, 0.5473], ["O", 0.0962, 0.0192, 0.895], ["O", 0.412, 0.635, 0.9116], ["Hf", 0.7735, 0.2491, 0.669], ["O", 0.8708, 0.3889, 0.4085], ["O", 0.495, 0.4491, 0.4203], ["Sr", 0.0323, 0.4804, 0.4814], ["Sr", 0.2568, 0.1801, 0.6182], ["Sr", 0.289, 0.5185, 0.8666], ["Sr", 0.1358, 0.2566, 0.827], ["Sr", 0.9645, 0.5057, 0.9461], ["Sr", 0.5337, 0.4872, 0.935], ["O", 0.9758, 0.2859, 0.9569], ["Sr", 0.5849, 0.1006, 0.6112], ["O", 0.4419, 0.2697, 0.6074], ["O", 0.9128, 0.9034, 0.3959], ["O", 0.5692, 0.4432, 0.7669], ["O", 0.0869, 0.5443, 0.7426], ["Sr", 0.0207, 0.7369, 0.4259], ["O", 0.6229, 0.6363, 0.3957], ["Sr", 0.4927, 0.2427, 0.4439], ["O", 0.5388, 0.1186, 0.8692], ["O", 0.7496, 0.991, 0.9504], ["O", 0.1082, 0.0916, 0.4034], ["O", 0.212, 0.0682, 0.6799], ["Sr", 0.5726, 0.8258, 0.5313], ["O", 0.7963, 0.0893, 0.6446], ["O", 0.2371, 0.7595, 0.4331], ["Hf", 0.0221, 0.7542, 0.8933], ["O", 0.3816, 0.8863, 0.8943], ["O", 0.779, 0.7585, 0.436], ["Sr", 0.7195, 0.1265, 0.51], ["O", 0.3706, 0.1626, 0.9258], ["O", 0.0627, 0.05, 0.819], ["O", 0.8905, 0.7511, 0.7749], ["O", 0.5159, 0.4623, 0.5658], ["Sr", 0.5561, 0.7955, 0.4414], ["O", 0.5961, 0.2167, 0.6738], ["O", 0.9744, 0.7489, 0.9503], ["O", 0.7533, 0.4488, 0.9501], ["O", 0.0833, 0.2595, 0.4956], ["Sr", 0.1647, 0.1966, 0.927], ["O", 0.944, 0.6066, 0.8866], ["Sr", 0.1881, 0.8989, 0.6398], ["Sr", 0.4781, 0.8071, 0.6125], ["O", 0.8246, 0.4888, 0.8084], ["O", 0.1004, 0.0945, 0.5795], ["Sr", 0.2842, 0.5162, 0.4289], ["O", 0.3929, 0.5914, 0.8129], ["O", 0.7983, 0.3212, 0.721], ["O", 0.4089, 0.9231, 0.4035], ["O", 0.4429, 0.3514, 0.4997], ["O", 0.8597, 0.142, 0.8791], ["Sr", 0.7641, 0.0001, 0.4321], ["Sr", 0.7785, 0.2348, 0.934], ["Hf", 0.4896, 0.0913, 0.8082], ["O", 0.9635, 0.2601, 0.6633], ["O", 0.6514, 0.9375, 0.4837], ["O", 0.1655, 0.8558, 0.7794], ["O", 0.5368, 0.9283, 0.816], ["Sr", 0.0177, 0.3626, 0.7179], ["O", 0.6023, 0.1757, 0.9759], ["O", 0.9782, 0.8826, 0.5461], ["Sr", 0.1868, 0.7251, 0.7294], ["Sr", 0.9309, 0.2471, 0.5987], ["Sr", 0.8364, 0.1369, 0.7733], ["O", 0.6174, 0.6488, 0.9793], ["O", 0.4988, 0.3816, 0.8783], ["O", 0.1644, 0.4582, 0.8203]]}, "structure_after_r2scan": {"lattice_angstrom": [[11.355, 0.0, 0.0], [0.0, 11.355, 0.0], [0.0, 0.0, 37.384]], "sites_fractional": [["Ga", 0.0106, 0.003, 0.3711], ["In", 0.2194, 0.2282, 0.3848], ["Ga", 0.9808, 0.475, 0.3812], ["In", 0.2942, 0.7924, 0.3815], ["Ga", 0.505, 0.0168, 0.3739], ["In", 0.7454, 0.2583, 0.3919], ["Ga", 0.5304, 0.5166, 0.377], ["In", 0.766, 0.7548, 0.3788], ["P", 0.1091, 0.366, 0.3432], ["P", 0.3782, 0.1411, 0.3423], ["P", 0.131, 0.8705, 0.34], ["P", 0.3871, 0.6288, 0.344], ["P", 0.6246, 0.3695, 0.3432], ["P", 0.8818, 0.14, 0.3444], ["P", 0.6201, 0.8771, 0.3416], ["P", 0.8961, 0.625, 0.3423], ["Ga", 0.9975, 0.2497, 0.3034], ["In", 0.2561, 0.0065, 0.3029], ["Ga", 0.0053, 0.75, 0.3035], ["In", 0.2477, 0.4996, 0.306], ["Ga", 0.5027, 0.2552, 0.3041], ["In", 0.755, 0.0067, 0.305], ["Ga", 0.5035, 0.7513, 0.3041], ["In", 0.7535, 0.5017, 0.3048], ["P", 0.1144, 0.125, 0.2658], ["P", 0.3856, 0.375, 0.2658], ["P", 0.1144, 0.625, 0.2658], ["P", 0.3856, 0.875, 0.2658], ["P", 0.6144, 0.125, 0.2658], ["P", 0.8856, 0.375, 0.2658], ["P", 0.6144, 0.625, 0.2658], ["P", 0.8856, 0.875, 0.2658], ["Ga", 0.0, 0.0, 0.2278], ["In", 0.25, 0.25, 0.2278], ["Ga", 0.0, 0.5, 0.2278], ["In", 0.25, 0.75, 0.2278], ["Ga", 0.5, 0.0, 0.2278], ["In", 0.75, 0.25, 0.2278], ["Ga", 0.5, 0.5, 0.2278], ["In", 0.75, 0.75, 0.2278], ["P", 0.1144, 0.375, 0.1898], ["P", 0.3856, 0.125, 0.1898], ["P", 0.1144, 0.875, 0.1898], ["P", 0.3856, 0.625, 0.1898], ["P", 0.6144, 0.375, 0.1898], ["P", 0.8856, 0.125, 0.1898], ["P", 0.6144, 0.875, 0.1898], ["P", 0.8856, 0.625, 0.1898], ["Ga", 0.0, 0.25, 0.1519], ["In", 0.25, 0.0, 0.1519], ["Ga", 0.0, 0.75, 0.1519], ["In", 0.25, 0.5, 0.1519], ["Ga", 0.5, 0.25, 0.1519], ["In", 0.75, 0.0, 0.1519], ["Ga", 0.5, 0.75, 0.1519], ["In", 0.75, 0.5, 0.1519], ["P", 0.1144, 0.125, 0.1139], ["P", 0.3856, 0.375, 0.1139], ["P", 0.1144, 0.625, 0.1139], ["P", 0.3856, 0.875, 0.1139], ["P", 0.6144, 0.125, 0.1139], ["P", 0.8856, 0.375, 0.1139], ["P", 0.6144, 0.625, 0.1139], ["P", 0.8856, 0.875, 0.1139], ["Ga", 0.9938, 0.9981, 0.0752], ["In", 0.2509, 0.2475, 0.075], ["Ga", 0.9948, 0.5017, 0.0739], ["In", 0.2492, 0.7496, 0.0764], ["Ga", 0.4981, 0.0011, 0.0761], ["In", 0.7491, 0.2536, 0.0758], ["Ga", 0.4991, 0.5025, 0.0773], ["In", 0.7592, 0.7446, 0.0733], ["P", 0.1168, 0.3749, 0.0365], ["P", 0.3831, 0.1189, 0.0349], ["P", 0.1026, 0.8596, 0.0383], ["P", 0.3897, 0.6285, 0.0392], ["P", 0.6076, 0.3786, 0.0396], ["P", 0.8795, 0.125, 0.0356], ["P", 0.6172, 0.8831, 0.0386], ["P", 0.8937, 0.6227, 0.0319], ["Ga", 0.0174, 0.234, 0.0004], ["In", 0.2343, 0.9897, 0.0023], ["Ga", 0.0913, 0.7458, 0.9825], ["In", 0.2687, 0.492, 0.0012], ["Ga", 0.4853, 0.2673, 0.0004], ["In", 0.7023, 0.0455, 0.0], ["Ga", 0.5089, 0.7506, 0.0021], ["In", 0.7231, 0.5185, 0.001], ["O", 0.3987, 0.3843, 0.9774], ["O", 0.3588, 0.7675, 0.5468], ["Sr", 0.4336, 0.5602, 0.5194], ["O", 0.9877, 0.8635, 0.6519], ["O", 0.645, 0.8768, 0.5832], ["O", 0.866, 0.0823, 0.5587], ["Sr", 0.4219, 0.0115, 0.6853], ["Hf", 0.4589, 0.2916, 0.5531], ["Sr", 0.6669, 0.8641, 0.7745], ["O", 0.4312, 0.8382, 0.9681], ["O", 0.555, 0.8537, 0.6711], ["O", 0.6618, 0.7757, 0.8819], ["O", 0.1574, 0.9446, 0.5065], ["Sr", 0.694, 0.5352, 0.4457], ["Sr", 0.2269, 0.935, 0.8477], ["O", 0.2341, 0.3207, 0.879], ["Sr", 0.3091, 0.0302, 0.5436], ["Sr", 0.4954, 0.0239, 0.9334], ["O", 0.829, 0.9636, 0.8161], ["Hf", 0.3179, 0.7782, 0.9273], ["O", 0.1623, 0.6048, 0.9697], ["O", 0.0179, 0.8145, 0.8384], ["Hf", 0.9813, 0.8916, 0.7839], ["O", 0.3288, 0.1501, 0.8325], ["O", 0.8875, 0.8881, 0.8929], ["Sr", 0.1967, 0.0707, 0.7504], ["O", 0.6174, 0.1998, 0.7989], ["O", 0.1357, 0.2669, 0.7564], ["Sr", 0.572, 0.2414, 0.735], ["O", 0.9128, 0.0153, 0.4858], ["Sr", 0.2504, 0.4497, 0.762], ["O", 0.329, 0.1338, 0.4822], ["O", 0.5946, 0.7025, 0.7317], ["Sr", 0.9715, 0.9805, 0.9482], ["Sr", 0.685, 0.9844, 0.8659], ["O", 0.6838, 0.0321, 0.7348], ["Hf", 0.468, 0.7089, 0.6908], ["O", 0.9834, 0.6679, 0.4854], ["Hf", 0.9514, 0.0154, 0.8581], ["O", 0.1116, 0.1118, 0.9828], ["Sr", 0.9758, 0.1821, 0.4493], ["O", 0.4138, 0.0982, 0.7581], ["Sr", 0.2434, 0.9826, 0.4486], ["O", 0.5948, 0.6661, 0.4903], ["Sr", 0.5618, 0.4153, 0.6279], ["O", 0.9576, 0.0031, 0.7432], ["Sr", 0.7471, 0.9026, 0.6909], ["O", 0.0772, 0.5405, 0.4147], ["O", 0.6033, 0.11, 0.4004], ["Sr", 0.0017, 0.0458, 0.6814], ["Sr", 0.1527, 0.7398, 0.5198], ["O", 0.2311, 0.4838, 0.4909], ["O", 0.3657, 0.6252, 0.7309], ["O", 0.757, 0.2145, 0.4473], ["O", 0.5499, 0.144, 0.5458], ["O", 0.3192, 0.7961, 0.6753], ["Sr", 0.7628, 0.5627, 0.7511], ["O", 0.4994, 0.6065, 0.6513], ["Sr", 0.8494, 0.9039, 0.6016], ["Hf", 0.4915, 0.6064, 0.7714], ["Sr", 0.8208, 0.7892, 0.4988], ["O", 0.1884, 0.7374, 0.89], ["Hf", 0.0104, 0.0038, 0.5337], ["O", 0.1863, 0.8659, 0.9601], ["O", 0.7527, 0.3145, 0.6228], ["O", 0.6185, 0.6701, 0.8037], ["Hf", 0.3965, 0.2413, 0.8787], ["O", 0.2644, 0.3041, 0.433], ["Sr", 0.638, 0.395, 0.8247], ["Sr", 0.7438, 0.7762, 0.9379], ["Sr", 0.7937, 0.6898, 0.8392], ["O", 0.3788, 0.9942, 0.6124], ["Sr", 0.0156, 0.5891, 0.7999], ["Hf", 0.2559, 0.2944, 0.4945], ["Sr", 0.4851, 0.7447, 0.853], ["O", 0.2828, 0.2562, 0.5479], ["O", 0.0911, 0.0251, 0.8917], ["O", 0.4021, 0.6384, 0.9108], ["Hf", 0.7669, 0.2254, 0.6676], ["O", 0.8673, 0.4013, 0.4092], ["O", 0.4991, 0.4518, 0.4213], ["Sr", 0.026, 0.4718, 0.4742], ["Sr", 0.2583, 0.1735, 0.6188], ["Sr", 0.2772, 0.5243, 0.8644], ["Sr", 0.1312, 0.2591, 0.824], ["Sr", 0.9615, 0.5095, 0.9442], ["Sr", 0.5277, 0.4934, 0.9339], ["O", 0.9683, 0.2896, 0.9562], ["Sr", 0.5833, 0.0858, 0.6086], ["O", 0.4408, 0.2582, 0.6061], ["O", 0.912, 0.9034, 0.3948], ["O", 0.5545, 0.4478, 0.7649], ["O", 0.0735, 0.5429, 0.7377], ["Sr", 0.0177, 0.7411, 0.4263], ["O", 0.6233, 0.637, 0.394], ["Sr", 0.4854, 0.2424, 0.4448], ["O", 0.5327, 0.1263, 0.8702], ["O", 0.7436, 0.9966, 0.9483], ["O", 0.1099, 0.0872, 0.4039], ["O", 0.2134, 0.0603, 0.677], ["Sr", 0.5489, 0.8444, 0.5289], ["O", 0.7914, 0.0601, 0.6487], ["O", 0.2412, 0.7557, 0.4333], ["Hf", 0.0159, 0.7582, 0.8906], ["O", 0.3795, 0.8913, 0.894], ["O", 0.7768, 0.7562, 0.4346], ["Sr", 0.7248, 0.1134, 0.5108], ["O", 0.3622, 0.1735, 0.9255], ["O", 0.0574, 0.0474, 0.8146], ["O", 0.8732, 0.7541, 0.7721], ["O", 0.5236, 0.4484, 0.5652], ["Sr", 0.5532, 0.7906, 0.44], ["O", 0.5887, 0.2076, 0.6717], ["O", 0.9713, 0.7548, 0.9482], ["O", 0.7502, 0.4566, 0.9487], ["O", 0.0786, 0.2723, 0.4947], ["Sr", 0.1553, 0.2038, 0.9249], ["O", 0.9421, 0.6084, 0.8849], ["Sr", 0.187, 0.8924, 0.6314], ["Sr", 0.4733, 0.7905, 0.6106], ["O", 0.8198, 0.4955, 0.8066], ["O", 0.1138, 0.0598, 0.5776], ["Sr", 0.2867, 0.5212, 0.4292], ["O", 0.381, 0.6014, 0.8115], ["O", 0.79, 0.2978, 0.7185], ["O", 0.4088, 0.9224, 0.4034], ["O", 0.4374, 0.3497, 0.4997], ["O", 0.8565, 0.1442, 0.8771], ["Sr", 0.7622, 0.9948, 0.4316], ["Sr", 0.7714, 0.2423, 0.9314], ["Hf", 0.4797, 0.0964, 0.808], ["O", 0.9586, 0.2439, 0.6607], ["O", 0.6441, 0.9371, 0.4807], ["O", 0.1441, 0.8508, 0.7694], ["O", 0.5232, 0.9329, 0.8177], ["Sr", 0.0031, 0.3552, 0.7153], ["O", 0.5989, 0.1812, 0.975], ["O", 0.9688, 0.8452, 0.5483], ["Sr", 0.1673, 0.7234, 0.7185], ["Sr", 0.9309, 0.2317, 0.5971], ["Sr", 0.8161, 0.1388, 0.7706], ["O", 0.6144, 0.653, 0.9785], ["O", 0.4909, 0.3899, 0.8766], ["O", 0.1578, 0.4606, 0.8165]]}, "definitions": "The barrier for holes is the channel's valence edge less the insulator's, and that for electrons is the insulator's conduction edge less the channel's. By our own rule, the glass's valence edge passes over one filled level for every 20 anions, which in oxides usually puts it 0.2 to 0.7 eV under the highest, and with nitrogen can put it further. Its conduction edge passes over up to as many empty levels that are spread over fewer than ten atoms.", "run_times": ["r²SCAN and HSE06 on the channel's crystal in our DFT code (8 atoms): 85 s on 16 vCPUs (Intel Xeon).", "melt, quench and vibrations of the glass with PET-MAD, 6 runs (99 atoms): 2,639 to 2,759 s each on 4 vCPUs (AMD EPYC).", "r²SCAN relaxation of the glass in our DFT code, 6 runs (99 atoms): 403 to 711 s each on 16 vCPUs (AMD EPYC).", "levels of the glass in our DFT code, once with HSE06 and twice with dielectric-dependent PBE0, 6 runs (99 atoms): 349 to 619 s each on 16 vCPUs (AMD EPYC).", "melt and quench of the insulator on the channel with PET-MAD, 10 runs (232 atoms): 530 to 2,420 s each on 16 vCPUs (AMD EPYC, Intel Xeon).", "r²SCAN relaxation of the stack in our DFT code, 10 runs (232 atoms): 257 to 887 s each on 16 vCPUs (AMD EPYC, Intel Xeon)."]}